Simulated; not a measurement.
{"series": "Ti adatoms on Ir(111), under strain", "what_changes": "the biaxial strain", "about": "These values are gathered from the members' own records, and the series may have further members that aren't given here. A pair of members is compared in the methods that have both. The methods disagree on it if two put it in opposite orders, each by more than any stated margin, and it's otherwise too close to tell if one is within that margin. Signs are counted likewise. A percentage is null where the mean size is within the margin. Agreement between methods doesn't show that they're right.", "quantities": [{"quantity": "barrier for hopping, in the easiest direction, in eV", "methods_and_checks": [{"for": ["3% of biaxial compression", "1.5% of biaxial compression", "1.5% of biaxial tension", "3% of biaxial tension"], "about": "Plane-wave PAW in the DFT code. Sites and paths were searched on a learned potential that was corrected to each member's first method, and were converged in every semilocal one, while any hybrid's values are single points. A barrier for hopping is the highest saddle on the lowest route that was found from the adatom's lowest site to a copy of it, less that site's energy. On flat faces, mostly of metals, r²SCAN+rVV10's barriers have a median error of 26% against 87 measurements, which misses our mark of 20%. No strained, capped, alloyed or partly covered metal was among them."}, {"for": ["no strain"], "about": "Plane-wave PAW in the DFT code. Sites and paths were searched on a learned potential that was corrected to each member's first method, and were converged in every semilocal one, while any hybrid's values are single points. A barrier for hopping is the highest saddle on the lowest route that was found from the adatom's lowest site to a copy of it, less that site's energy. On flat faces, mostly of metals, r²SCAN+rVV10's barriers have a median error of 26% against 87 measurements, which misses our mark of 20%."}], "members": [{"member": "3% of biaxial compression", "r²SCAN+rVV10": 0.35, "PBEsol": 0.34, "RPBE": 0.326}, {"member": "1.5% of biaxial compression", "r²SCAN+rVV10": 0.395, "PBEsol": 0.388, "RPBE": 0.365}, {"member": "no strain", "r²SCAN+rVV10": 0.431, "PBEsol": 0.425, "RPBE": 0.397}, {"member": "1.5% of biaxial tension", "note": "Its own record lists a doubt.", "r²SCAN+rVV10": 0.453, "PBEsol": 0.449, "RPBE": 0.416}, {"member": "3% of biaxial tension", "note": "Its own record lists a doubt.", "r²SCAN+rVV10": 0.459, "PBEsol": 0.454, "RPBE": 0.42}], "agreement": {"margin": 0.02, "all methods": {"on_each_member's_sign": {"agree": 5, "disagree": 0}, "on_each_pair's_order": {"agree": 8, "disagree": 0, "too_close_to_tell": 2}}, "PBEsol against r²SCAN+rVV10": {"on_each_member's_sign": {"agree": 5, "disagree": 0}, "on_each_pair's_order": {"agree": 9, "disagree": 0, "too_close_to_tell": 1}, "mean_difference": -0.0064, "mean_absolute_difference_as_percent_of_the_mean_size": 1.5, "mean_absolute_difference_in_changes_between_members_as_percent_of_their_mean_size": 5.1}, "RPBE against r²SCAN+rVV10": {"on_each_member's_sign": {"agree": 5, "disagree": 0}, "on_each_pair's_order": {"agree": 8, "disagree": 0, "too_close_to_tell": 2}, "mean_difference": -0.0328, "mean_absolute_difference_as_percent_of_the_mean_size": 7.9, "mean_absolute_difference_in_changes_between_members_as_percent_of_their_mean_size": 13.4}}}, {"quantity": "adsorption energy, in eV", "methods_and_checks": ["Plane-wave PAW in the DFT code. Sites and paths were searched on a learned potential that was corrected to each member's first method, and were converged in every semilocal one, while any hybrid's values are single points. An adsorption energy is from the clean slab and the free atom, and is negative where the atom binds. Against 26 measured adsorption energies of metal atoms, nearly all on metals, r²SCAN+rVV10's median error is 26% (0.53 eV; always guessing the measured median gives 15%), and it binds too strongly in 21. That misses our mark of 10%."], "members": [{"member": "3% of biaxial compression", "r²SCAN+rVV10": -6.141, "PBEsol": -6.881, "RPBE": -5.849}, {"member": "1.5% of biaxial compression", "r²SCAN+rVV10": -6.306, "PBEsol": -7.052, "RPBE": -5.972}, {"member": "no strain", "r²SCAN+rVV10": -6.432, "PBEsol": -7.184, "RPBE": -6.093}, {"member": "1.5% of biaxial tension", "note": "Its own record lists a doubt.", "r²SCAN+rVV10": -6.594, "PBEsol": -7.335, "RPBE": -6.249}, {"member": "3% of biaxial tension", "note": "Its own record lists a doubt.", "r²SCAN+rVV10": -6.789, "PBEsol": -7.518, "RPBE": -6.426}], "agreement": {"margin": 0.02, "all methods": {"on_each_member's_sign": {"agree": 5, "disagree": 0}, "on_each_pair's_order": {"agree": 10, "disagree": 0}}, "PBEsol against r²SCAN+rVV10": {"on_each_member's_sign": {"agree": 5, "disagree": 0}, "on_each_pair's_order": {"agree": 10, "disagree": 0}, "mean_difference": -0.742, "mean_absolute_difference_as_percent_of_the_mean_size": 11.5, "mean_absolute_difference_in_changes_between_members_as_percent_of_their_mean_size": 3.3}, "RPBE against r²SCAN+rVV10": {"on_each_member's_sign": {"agree": 5, "disagree": 0}, "on_each_pair's_order": {"agree": 10, "disagree": 0}, "mean_difference": 0.335, "mean_absolute_difference_as_percent_of_the_mean_size": 5.2, "mean_absolute_difference_in_changes_between_members_as_percent_of_their_mean_size": 9.7}}}]}